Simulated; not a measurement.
{"formula": "LiTcF6", "space_group": "Fm-3m", "property": "band gap and magnetic moments under pressure", "method": {"name": "r²SCAN, from cells of slightly less and more volume with the shape and atoms relaxed, at 0 K", "program": "dft", "known_error": "In our tests of r²SCAN on nine mostly stiff crystals without moments, the gap's dE/d ln V was on average 1.0 eV from the measured one and its dE/dP 7 meV per GPa, though a soft crystal's error per GPa can be many times that, and those tests say nothing of a magnet's slopes."}, "notes": ["The remaining notes are on the crystal's structure and ground state.", "r²SCAN can choose the wrong magnetic order, or give one to a crystal that really has none."], "caution": "Some of these results are doubtful; see the notes after them.", "values": {"gap_slope_with_pressure_meV_per_GPa": -34.4, "gap_slope_with_log_volume_eV": 1.21, "least_direct_gap_slope_with_log_volume_eV": 0.31, "log_moment_slope_with_log_volume": 0.01, "hydrostatic_bulk_modulus_GPa": 35.3}, "structure": {"cell": {"a": 7.755}, "sites": [["Li", "4a", 0, 0, 0], ["Tc", "4b", 0.5, 0.5, 0.5], ["F", "24e", 0.2585, 0, 0]], "relaxed_in": "r²SCAN", "starting_structure": "a calculated one from the Open Quantum Materials Database"}, "ground_state": {"method": "r²SCAN", "program": "dft", "energy_above_hull_meV_per_atom": 14, "band_gap_eV": 0.08, "magnetic_order": "ferromagnetic", "kind_of_order_is_decided_in_this_method": false}, "notes_on_the_results": {"notes": ["With 1% less and more volume (steps of 0.01 in ln V), and the shape and atoms relaxed, in the same magnetic order, the pressure changes by +0.36 and −0.34 GPa, which is a bulk modulus of 35.3 GPa.", "The r²SCAN gap changes by −12 meV when squeezed and by +12 meV when stretched, so dE/d ln V is 1.21 eV and dE/dP is −34.4 meV per GPa.", "The least direct gap changes by −3 meV when squeezed and by +3 meV when stretched, so its dE/d ln V is 0.31 eV and its dE/dP is −8.9 meV per GPa.", "The integral of the spin density's size, which is 0.26 μB per atom, changes by −0.01% when squeezed and by +0.02% when stretched, so d ln m/d ln V is 0.01. The net moment doesn't change.", "Its elastic constants didn't settle whether the structure is mechanically stable, and these results are for it with its symmetry kept.", "A slope of under 1 eV in the volume is within the method's error, so even its sign is unsure.", "The remaining notes are on the crystal's structure and ground state.", "The crystal lies 14 meV per atom above another structure of this formula, one built by analogy with a form of LiRuF₆, in space group R-3.", "The magnetic order is undecided, since the lowest states are too close to rank with confidence.", "A distortion to a lower symmetry strains the crystal by up to 1.0% and shifts atoms by up to 0.01 Å, which is averaged out in the structure that is given.", "Without a U, the gap in r²SCAN of a compound with moments on an open d shell can be several times too narrow."]}, "run_times": {"this_property": ["r²SCAN relaxation in a fixed cell, 5 runs (8 atoms, 9×9×9 k-mesh, spin-polarised): from 5 s (1 step) to 19 s (4 steps) on 16 vCPUs, summing to 59 s.", "r²SCAN single point with band energies, 3 runs (8 atoms, 9×9×9 k-mesh, spin-polarised): from 11 s (bands at 113 k-points) to 16 s (bands at 191 k-points) on 16 vCPUs (Intel Xeon), summing to 42 s.", "Together these used 27 vCPU-minutes."]}}